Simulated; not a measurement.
{"formula": "La6As2P3S", "space_group": "C2/m", "property": "plasma frequency and Fermi velocity", "method": {"name": "r²SCAN+rVV10", "program": "The DFT code and BoltzTraP2 26.3.1", "known_error": "In our tests on 28 metals, its plasma frequencies missed the measured ones by 13% in the median and were mostly too high, most of all in the magnets Fe and FeSn, at 1.7 and 2.6 times the measured."}, "notes": ["BoltzTraP2 interpolated the bands from 457 irreducible k-points. The sums over the Fermi surface are at 300 K, without spin–orbit coupling. The plasma frequency is Drude's, unscreened. All electrons are taken to have one mean free path λ, which isn't calculated. Correlations that make electrons heavier are left out."], "structure": {"cell": {"a": 18.688, "b": 4.287, "c": 8.576, "beta": 103.34}, "sites": [["La", "4i", 0.1657, 0, 0.0862], ["La", "4i", 0.1677, 0, 0.5798], ["La", "4i", 0.4984, 0, 0.7536], ["As", "4i", 0.3348, 0, 0.1694], ["P", "2a", 0, 0, 0], ["P", "4i", 0.3341, 0, 0.6656], ["S", "2c", 0, 0, 0.5]], "relaxed_in": "r²SCAN+rVV10", "starting_structure": "a calculated one from the Alexandria database"}, "values": {"plasma_frequency_eV": 2.79, "rms_fermi_velocity_1e5_m_per_s": 6.37, "resistivity_times_mean_free_path_1e-16_ohm_m2": 40.9, "lowest_plasma_frequency_eV": 2.54, "highest_plasma_frequency_eV": 2.97, "resistivity_times_mean_free_path_along_best_axis_1e-16_ohm_m2": 36.5, "resistivity_times_mean_free_path_along_worst_axis_1e-16_ohm_m2": 49.4}, "ground_state": {"method": "r²SCAN+rVV10", "program": "dft", "energy_above_hull_meV_per_atom": 6, "magnetic_order": "none"}, "notes_on_the_results": {"notes": ["The plasma frequency is 2.97 eV along b, 2.86 at 3° from the normal to the ab plane and 2.54 at 3° from a, with a root mean square of 2.79. On their own k-mesh, these sums have 0.21 states per eV and atom at the Fermi level.", "The resistivity times λ is 36.5 × 10⁻¹⁶ Ω m² along b, 38.8 at 2° from the normal to the ab plane and 49.4 at 2° from a, with a harmonic mean of 40.9."]}, "run_times": {"this_property": ["r²SCAN+rVV10 single point with band energies, 5 runs (12 atoms, 135 k-points): from 19 s (bands at 69 k-points) to 33 s (bands at 457 k-points) on 16 vCPUs (AMD EPYC), summing to 2.2 min.", "BoltzTraP2, band interpolation and Boltzmann transport, 3 runs (12 atoms, 3 bands): from 3 s (69 irreducible k-points) to 3 s (457 irreducible k-points) on 4 vCPUs (AMD EPYC), summing to 9 s.", "Together these used 36 vCPU-minutes."]}}